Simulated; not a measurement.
{"formula": "CuAu4Si", "space_group": "P-1", "property": "plasma frequency and Fermi velocity", "method": {"name": "r²SCAN", "program": "The DFT code and BoltzTraP2 26.3.1", "known_error": "In our tests on 28 metals, its plasma frequencies missed the measured ones by 13% in the median and were mostly too high, most of all in the magnets Fe and FeSn, at 1.7 and 2.6 times the measured."}, "notes": ["BoltzTraP2 interpolated the bands from 4228 irreducible k-points. The sums over the Fermi surface are at 300 K, without spin–orbit coupling. The plasma frequency is Drude's, unscreened. All electrons are taken to have one mean free path λ, which isn't calculated. Correlations that make electrons heavier are left out."], "caution": "The crystal's structure or ground state is in some doubt; see the notes after the results.", "structure": {"cell": {"a": 4.612, "b": 4.917, "c": 9.54, "alpha": 107.23, "beta": 101.92, "gamma": 91.14}, "sites": [["Cu", "2i", 0.1671, 0.2697, 0.3448], ["Au", "2i", 0.1192, 0.7207, 0.185], ["Au", "2i", 0.2539, 0.8255, 0.5058], ["Au", "2i", 0.332, 0.4502, 0.6802], ["Au", "2i", 0.2786, 0.1746, 0.0538], ["Si", "2i", 0.347, 1.0289, 0.7856]], "relaxed_in": "r²SCAN", "starting_structure": "a calculated one from the Alexandria database"}, "values": {"plasma_frequency_eV": 5.12, "rms_fermi_velocity_1e5_m_per_s": 8.0, "resistivity_times_mean_free_path_1e-16_ohm_m2": 15.7, "lowest_plasma_frequency_eV": 4.12, "highest_plasma_frequency_eV": 6.2, "resistivity_times_mean_free_path_along_best_axis_1e-16_ohm_m2": 11.2, "resistivity_times_mean_free_path_along_worst_axis_1e-16_ohm_m2": 23.2}, "ground_state": {"method": "r²SCAN", "program": "dft", "energy_above_hull_meV_per_atom": 36, "magnetic_order": "none"}, "notes_on_the_results": {"notes": ["The plasma frequency is 6.20 eV at 7° from a, 4.84 at 11° from b and 4.12 at 9° from the normal to the ab plane, with a root mean square of 5.12. On their own k-mesh, these sums have 0.26 states per eV and atom at the Fermi level.", "The resistivity times λ is 11.2 × 10⁻¹⁶ Ω m² at 9° from a, 16.9 at 11° from b and 23.2 at 7° from the normal to the ab plane, with a harmonic mean of 15.7.", "The remaining notes are on the crystal's structure and ground state.", "The crystal's relaxation moved far from the starting structure."]}, "run_times": {"this_property": ["r²SCAN single point with band energies, 12 runs (12 atoms, 256 k-points): from 21 s to 70 s (both of those: bands at 846 k-points) on 16 vCPUs, summing to 7.4 min.", "BoltzTraP2, band interpolation and Boltzmann transport, 3 runs (12 atoms, 6 bands): from 7 s (196 irreducible k-points) to 16 s (1,442 irreducible k-points) on 4 vCPUs (AMD EPYC), summing to 30 s.", "BoltzTraP2, band interpolation and Boltzmann transport (12 atoms, 6 bands, 4,228 irreducible k-points): 54 s on 32 vCPUs (Intel Xeon).", "Together these used 2.5 vCPU-hours."]}}